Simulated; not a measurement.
{"formula": "CaIn2Sb", "space_group": "I-4m2", "property": "electric field gradients and quadrupole couplings", "method": {"name": "r²SCAN+rVV10", "program": "dft", "known_error": "In our tests on 74 crystals, 83 quadrupole couplings of various elements lay typically 10% from the measured ones, and within 25% four times in five, though small ones can be far off."}, "notes": ["The gradients are for atoms at rest. Vzz is the tensor's principal value of largest size. A coupling is the size of eQVzz/h, for the isotope's tabulated quadrupole moment Q (Stone, IAEA, INDC(NDS)-0833, 2021). A site's number counts its element's sites in the structure's order.", "Spin–orbit coupling is left out, which can move the gradients at and beside In and Sb. In our tests it moved some heavy elements' by next to nothing, and Bi's in Bi₂Se₃ by over half.", "At Ca, In1 and In2, a coarser mesh of k-points may change the gradient by up to a quarter, or by 0.04 × 10²¹ V/m² where it is small."], "values": {"sites": {"Ca": {"Vzz_1e21_V_per_m2": -0.36, "asymmetry": 0.0, "isotope": "43Ca", "quadrupole_coupling_size_MHz": 0.356, "highest_NQR_line_MHz": 0.076}, "In1": {"Vzz_1e21_V_per_m2": 7.22, "asymmetry": 0.0, "isotope": "115In", "quadrupole_coupling_size_MHz": 135, "highest_NQR_line_MHz": 22.5}, "In2": {"Vzz_1e21_V_per_m2": -12.6, "asymmetry": 0.0, "isotope": "115In", "quadrupole_coupling_size_MHz": 236, "highest_NQR_line_MHz": 39.3}, "Sb": {"Vzz_1e21_V_per_m2": -3.66, "asymmetry": 0.0, "Vzz_axis": "along c", "isotope": "121Sb", "quadrupole_coupling_size_MHz": 48.1, "highest_NQR_line_MHz": 14.4}}}, "structure": {"cell": {"a": 4.656, "c": 9.723}, "sites": [["Ca", "2a", 0, 0, 0], ["In", "2b", 0, 0, 0.5], ["In", "2c", 0, 0.5, 0.25], ["Sb", "2d", 0, 0.5, 0.75]], "relaxed_in": "r²SCAN+rVV10", "starting_structure": "a calculated one from the Alexandria database"}, "ground_state": {"method": "r²SCAN+rVV10", "program": "dft", "energy_above_hull_meV_per_atom": 139, "magnetic_order": "none"}, "notes_on_the_results": {"notes": ["By Löwdin's projections, Sb's p orbital along the axis of Vzz holds 1.17 electrons, and the two across it 1.12 each on average. These counts move charge from anions to cations, so they compare only between sites with like neighbours, and to about 0.03 electron. In our tests an imbalance of under 0.2 electron followed the gradient poorly."]}, "run_times": {"this_property": ["r²SCAN+rVV10 single point with electric field gradients, 2 runs (4 atoms): 12 s (3,888 k-points) and 24 s (9,216 k-points) on 16 vCPUs (Intel Xeon).", "r²SCAN+rVV10 single point (4 atoms, 2,025 k-points): 43 s on 4 vCPUs (Intel Xeon).", "Together these used 12 vCPU-minutes."]}}